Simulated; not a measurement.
{"formula": "PbBrF", "space_group": "P4/nmm", "property": "Raman spectrum", "method": {"name": "harmonic modes at Γ, from force constants, Born charges and Raman tensors by perturbation theory in r²SCAN, with Placzek's formula for a powder's areas at 532 nm and 300 K, off resonance", "program": "The DFT code, with our own scripts for the modes, their symmetries and their areas", "known_error": "In our tests on 40 insulators, half of 110 measured Raman lines were met within 1.4%, and nine in ten within 7%; the line of largest area was the one that is measured strongest in 8 of 10 crystals (whose spectra we took from memory), and no efficiency was set against a measured one."}, "notes": ["Strongest means of largest area. Widths aren't calculated, and a narrow line may stand taller.", "The vibrations are calculated without spin–orbit coupling, which can shift them with such heavy atoms.", "The remaining notes are on the crystal's structure and ground state.", "Without spin–orbit coupling, the gap in r²SCAN of a halide of Tl or Pb is typically about 10% too narrow.", "With spin–orbit coupling a gap in r²SCAN is usually too narrow, so it needn't be nearer the real one than the gap without."], "caution": "Some of these results are doubtful; see the notes after them.", "values": {"lines_allowed_by_symmetry": 6, "strongest_line_cm-1": 87, "strongest_line_percent_of_area": 45, "strongest_line_efficiency_1e-9_per_cm_per_sr": 280, "total_efficiency_1e-9_per_cm_per_sr": 620, "lines": [{"frequency_cm-1": 38, "symmetry": "Eg", "area_percent_of_strongest": null, "kinetic_energy_and_motion": "Pb 99%"}, {"frequency_cm-1": 87, "symmetry": "A1g", "area_percent_of_strongest": 100, "kinetic_energy_and_motion": "Pb 53%, Br 47%"}, {"frequency_cm-1": 89, "symmetry": "Eg", "area_percent_of_strongest": 42, "kinetic_energy_and_motion": "Br 99%"}, {"frequency_cm-1": 120, "symmetry": "A1g", "area_percent_of_strongest": 46, "kinetic_energy_and_motion": "Br 53%, Pb 47%"}, {"frequency_cm-1": 221, "symmetry": "B1g", "area_percent_of_strongest": 17, "kinetic_energy_and_motion": "F 100%"}, {"frequency_cm-1": 222, "symmetry": "Eg", "area_percent_of_strongest": 18, "kinetic_energy_and_motion": "F 99%"}], "optical_modes_by_where_symmetry_allows_them": {"Raman": "2A1g + B1g + 3Eg", "infrared": "2A2u + 2Eu"}, "mean_electronic_permittivity": 4.8}, "structure": {"origin_choice": 2, "cell": {"a": 4.177, "c": 7.746}, "sites": [["Pb", "2c", 0.25, 0.25, 0.1886], ["Br", "2c", 0.25, 0.25, 0.6535], ["F", "2a", 0.75, 0.25, 0]], "relaxed_in": "r²SCAN", "starting_structure": "a measured one from the Crystallography Open Database"}, "ground_state": {"method": "r²SCAN", "program": "dft", "energy_above_hull_meV_per_atom": 0, "magnetic_order": "none"}, "notes_on_the_results": {"notes": ["Its lines under 50 cm⁻¹ aren't counted among the strongest, in the shares or in the efficiencies. They lie close to the laser's own line, and their areas go nearly as the inverse square of an unsure frequency. As calculated, and in percent of the strongest line above 50 cm⁻¹, the area is 68 at 38 cm⁻¹.", "A spectrum might not resolve the strongest and the line at 88.7 cm⁻¹. As one line, they would have an efficiency of 396 × 10⁻⁹ per cm and steradian, but only vibrations that symmetry makes equal count as one line here.", "With a least direct gap of only 2.97 eV in r²SCAN, the Raman strengths are rough, and in our test a gap of 1.2 eV gave ZnO the wrong strongest line. They grow fast as a gap narrows, so any error in the gap shows in them, and a laser of 2.33 eV that is near the real gap, or above it, gives other strengths, by resonance.", "A separate calculation of its harmonic spectrum, by frozen waves, found no imaginary mode at its own wavevectors."]}, "run_times": {"this_property": ["r²SCAN DFPT Γ-point phonons, permittivity and Born charges with their ground state (6 atoms, 100 k-points, further k-points of its own for the field's response): 42 s on 4 vCPUs (Intel Xeon).", "r²SCAN DFPT Γ-point phonons with their ground state (6 atoms, 400 k-points): 25 s on 16 vCPUs (Intel Xeon).", "r²SCAN DFPT Raman tensors and χ⁽²⁾ with their ground state (6 atoms, 108 k-points, further k-points of its own for the field's response): 49 s on 16 vCPUs (Intel Xeon).", "Together these used 23 vCPU-minutes."]}}